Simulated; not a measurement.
{"formula": "BaGaSnH", "space_group": "P3m1", "property": "point defect", "of": {"defect": "interstitial Ga"}, "method": {"name": "HSE06 supercell at one k-point, with the atoms held where r²SCAN left them after a search in PBEsol, and corrected for its size", "program": "VASP 6.6.1, with our DFT code for the band gap and the permittivities, our DFT code for the step to the valence-band top, and pydefect 0.10.1 for the correction", "known_error": "This sort of defect wasn't checked systematically, but donors' levels deeper than 0.1 eV were 0.3 eV from measured ones on average, and anion vacancies' 0.5 eV. Any check of this hybrid's levels against measurement, here or in the notes, used r²SCAN's step from the supercell's highest filled level to the valence-band top. None was repeated with the hybrid's own step, which is used here. That step is calculated in our DFT code, and is taken to be the same in VASP."}, "notes": ["Charges from +3 to +1 were calculated, in a supercell of 48 atoms whose images lie 10.6 Å apart. There, at one mean-value k-point, away from Γ, VASP relaxed eight defect structures with PBEsol, and then, with r²SCAN, the best at each charge that the defect held. A relaxation stops, often at its first step in the second functional, once it is predicted to gain under 4 meV more in the first or 8 meV in the second, and that gain is counted. One that runs out of steps may have up to 50 meV left. The size correction (after Kumagai and Oba) uses a static permittivity of 16 to 22 by axis. Across a direct gap of only 0.55 eV that permittivity may be too large, and so the correction too small.", "Only its likeliest places were calculated, so a lower one may have been missed. Only the nearest neighbours are listed, so longer bonds may be left out.", "A shallow level's depth isn't the hybrid's own, since the model takes its mass and permittivity from the study in r²SCAN.", "The remaining notes are on the crystal's structure and ground state.", "With spin–orbit coupling a gap in r²SCAN is usually too narrow, so it needn't be nearer the real one than the gap without."], "caution": "Some of these results are doubtful; see the notes after them.", "values": {"host_band_gap_eV": 0.82, "stable_charges": [3, 1, 0], "further_charges_may_be_stable": true, "transition_levels": [{"charges": "+3/+1", "above_valence_band_eV": 0.19, "below_conduction_band_eV": 0.63}, {"charges": "+1/0", "above_valence_band_eV": 0.82, "below_conduction_band_eV": 0.0, "kind": "shallow donor"}]}, "structure": {"cell": {"a": 4.561, "c": 5.387}, "sites": [["Ba", "1a", 0, 0, 0], ["Ga", "1b", "1/3", "2/3", 0.4172], ["Sn", "1c", "2/3", "1/3", 0.5419], ["H", "1b", "1/3", "2/3", 0.0985]], "relaxed_in": "r²SCAN", "starting_structure": "a calculated one from the Materials Project"}, "ground_state": {"method": "r²SCAN", "program": "our DFT code", "energy_above_hull_meV_per_atom": 0, "magnetic_order": "none"}, "notes_on_the_results": {"notes": ["VASP then ran HSE06 on three of the defect's structures and on the perfect cell, with the atoms held. Those are the states that were stable in r²SCAN or might become so, and the hybrid hasn't tested any other charge. The valence-band top is the perfect cell's highest level, moved by HSE06's own step from its k-point to the true top, and the gap of 0.8 eV is HSE06's by our DFT code. These values leave out spin–orbit coupling, which narrows the ground state's gap by 0.13 eV. The step from the perfect cell's highest filled level to the valence-band top is 0.60 eV, by two HSE06 runs in our DFT code on r²SCAN's structures: the perfect supercell at its one k-point, and the crystal's own cell on a k-mesh. Having only one k-point shifts that level, usually downwards through the exact exchange, and counting the step from it cancels that error.", "As the Fermi level rises through the gap, the defect's charge goes from +3 to +1, then 0. (+3/+1) lies 0.19 eV above the valence-band top and 0.63 eV below the conduction-band bottom. It takes more than one electron at once, but there the charge +2 lies 0.00 eV higher, so near that a negative U isn't shown. (+1/0) is shallow: no supercell had that charge, and a hydrogen-like model with a calculated band mass of 0.074 free-electron masses binds it by under 0.01 eV. No negative state was found to be stable in the gap.", "Counting from the valence-band top, the study from r²SCAN's energies, in the same gap, has (+3/+2) at 0.17 eV; (+2/+1) at 0.21 eV; (+1/0) shallow, under 0.01 eV from the conduction-band bottom by a hydrogen-like model.", "At a charge of +3, it has 1 H at 1.75 Å, and one Ga atom has moved 0.8 Å away from it. At a charge of +1, it has 1 H at 2.18 Å, 1 Ga at 2.48 Å and 3 Sn at 2.85 to 2.89 Å, and one Ga atom has moved 0.7 Å away from it.", "No run was made at a charge of 0, so a deeper state there isn't ruled out. No run was made at a negative charge, since the search stops where PBEsol shows no level of the defect's own for more electrons, so such a state isn't ruled out. That near the valence-band top, and at so high a charge, (+3/+1) may not lie in the gap at all, given the error of the correction for the cell's size.", "The remaining notes are on the crystal's structure and ground state.", "At its size, the gap in r²SCAN is typically 20 to 40% too narrow, by our tests, and can be under half the real one."]}, "run_times": {"this_property": ["Our DFT code, r²SCAN single point (4 atoms, 5×5×5 k-mesh): 6 s on 4 vCPUs (Intel Xeon).", "Our DFT code, HSE06 single point (4 atoms, 144 k-points): 18 s on 16 vCPUs (Intel Xeon).", "Our DFT code, r²SCAN single point with band energies (4 atoms, 243 k-points, bands at 4 k-points): 8 s on 4 vCPUs (Intel Xeon).", "Our DFT code, r²SCAN DFPT Γ-point phonons, permittivity and Born charges with their ground state (4 atoms, 448 k-points, 1,183-point k-mesh for the density and further k-points of its own for the field's response): 34 s on 16 vCPUs (AMD EPYC).", "pydefect, finite-size charge corrections, 14 runs: 2 to 3 s each on 4 vCPUs (Intel Xeon), summing to 33 s.", "Our DFT code, HSE06 single point of the perfect supercell for the step to the valence-band top (48 atoms, 1 k-point): 30 s on 16 vCPUs (Intel Xeon).", "Our DFT code, HSE06 single point with band edges for the step to the valence-band top (4 atoms, 245 k-points): 20 s on 16 vCPUs (Intel Xeon).", "Its runs, timed or not, include those on the perfect crystal, and the semilocal search for the defect's structures."]}}